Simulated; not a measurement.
{"formula": "NaLi3MnH6", "space_group": "R-3m", "property": "Bader charges", "method": {"name": "r²SCAN, with Bader's analysis of the density", "program": "our DFT code", "known_error": "In our tests on over 100 crystals, our DFT code's and VASP's mean charges of an element differed by 0.01 e in the median, and by about 0.3 e at most, in perchlorates, where our DFT code's match a calculation with all the electrons."}, "notes": ["A Bader charge is not an oxidation state: in a salt it's usually smaller, and in an alloy it also counts how the atoms share the space.", "Our own script averages the atoms' charges, and gives any maximum of the density on a bond between two like atoms of a non-metal or metalloid to those atoms.", "The remaining notes are on the crystal's structure and ground state.", "r²SCAN can choose the wrong magnetic order, or give one to a crystal that really has none."], "caution": "The crystal's structure or ground state is in some doubt; see the notes after the results.", "structure": {"cell": {"a": 7.954, "c": 5.911}, "sites": [["Na", "3a", 0, 0, 0], ["Li", "9e", 0.5, 0, 0], ["Mn", "3b", 0, 0, 0.5], ["H", "18h", 0.1022, 0.8978, 0.6518]], "relaxed_in": "r²SCAN", "starting_structure": "a calculated one, made by putting other elements into a structure from the Materials Project or the Crystallography Open Database and relaxing it with the learned potential PET-OMat"}, "values": {"mean_charges_e": {"Na": 0.86, "Li": 0.87, "Mn": 0.49, "H": -0.66}, "mean_basin_volumes_Å3": {"Na": 10.5, "Li": 3.6, "Mn": 12.1, "H": 12.4}}, "ground_state": {"method": "r²SCAN", "program": "our DFT code", "energy_above_hull_meV_per_atom": 36, "magnetic_order": "antiferromagnetic"}, "notes_on_the_results": {"notes": ["The remaining notes are on the crystal's structure and ground state.", "Without a U, the gap in r²SCAN of a compound with moments on an open d shell can be several times too narrow."]}, "run_times": {"this_property": ["Our DFT code, r²SCAN single point with Bader charges (22 atoms, 6×6×6 k-mesh, spin-polarised): 18 s on 16 vCPUs (Intel Xeon)."]}}